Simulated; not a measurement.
{"formula": "Pa2TeO8", "space_group": "C2/m", "property": "electric field gradients and quadrupole couplings", "method": {"name": "r²SCAN", "program": "dft", "known_error": "In our tests on 74 crystals, 83 quadrupole couplings of various elements lay typically 10% from the measured ones, and within 25% four times in five, though small ones can be far off."}, "notes": ["The gradients are for atoms at rest. Vzz is the tensor's principal value of largest size. A coupling is the size of eQVzz/h, for the isotope's tabulated quadrupole moment Q (Stone, IAEA, INDC(NDS)-0833, 2021). A site's number counts its element's sites in the structure's order. The gradients are calculated with harder PAW data than usual, which can change the gradients at elements other than Pa by about a tenth.", "Spin–orbit coupling is left out, which can move the gradients at and beside Pa and Te. In our tests it moved some heavy elements' by next to nothing, and Bi's in Bi₂Se₃ by over half.", "The remaining notes are on the crystal's structure and ground state.", "Few compounds of Pa have been made, so a missing competing phase is likelier than usual.", "Where empty 5f levels set the gap, that in r²SCAN can be far narrower than a hybrid functional's, and we haven't tested it against measurement."], "values": {"sites": {"Pa": {"Vzz_1e21_V_per_m2": -39.5, "asymmetry": 0.65, "Vzz_axis": "towards a neighbouring O"}, "Te": {"Vzz_1e21_V_per_m2": -7.91, "asymmetry": 0.21}, "O1": {"Vzz_1e21_V_per_m2": 12.0, "asymmetry": 0.13, "isotope": "17O", "quadrupole_coupling_size_MHz": 7.43, "highest_NQR_line_MHz": 2.22}, "O2": {"Vzz_1e21_V_per_m2": 2.65, "asymmetry": 0.48, "isotope": "17O", "quadrupole_coupling_size_MHz": 1.64, "highest_NQR_line_MHz": 0.472}, "O3": {"Vzz_1e21_V_per_m2": 10.7, "asymmetry": 0.45, "isotope": "17O", "quadrupole_coupling_size_MHz": 6.6, "highest_NQR_line_MHz": 1.91}}}, "structure": {"cell": {"a": 9.177, "b": 7.05, "c": 4.637, "beta": 108.8}, "sites": [["Pa", "4i", 0.3361, 0, 0.6558], ["Te", "2a", 0, 0, 0], ["O", "4i", 0.1319, 0, 0.7634], ["O", "4i", 0.4229, 0, 0.2038], ["O", "8j", 0.1358, 0.1868, 0.2571]], "relaxed_in": "r²SCAN", "starting_structure": "a calculated one from the Alexandria database"}, "ground_state": {"method": "r²SCAN", "program": "dft", "energy_above_hull_meV_per_atom": 0, "magnetic_order": "none"}, "run_times": {"this_property": ["r²SCAN single point with electric field gradients (11 atoms, 288 k-points, 800 eV cutoff): 2.0 min on 4 vCPUs (Intel Xeon)."]}}